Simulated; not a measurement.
{"formula": "C16H16", "space_group": "P2_1/c", "property": "electric field gradients and quadrupole couplings", "method": {"name": "r²SCAN+rVV10", "program": "dft", "known_error": "In our tests on 74 crystals, 83 quadrupole couplings of various elements lay typically 10% from the measured ones, and within 25% four times in five, though small ones can be far off."}, "notes": ["The gradients are for atoms at rest. Vzz is the tensor's principal value of largest size. A coupling is the size of eQVzz/h, for the isotope's tabulated quadrupole moment Q (Stone, IAEA, INDC(NDS)-0833, 2021). A site's number counts its element's sites in the structure's order.", "Our tests had no ²H. Where water or a CH₃, NH₃ or NH₄ group turns, a measured coupling is an average, and can be far smaller.", "The remaining notes are on the crystal's structure and ground state.", "In a crystal of molecules, the gap in r²SCAN+rVV10 was typically 35 to 45% narrower than by G₀W₀ in our tests."], "caution": "Some of these results are doubtful; see the notes after them.", "values": {"sites": {"C1": {"Vzz_1e21_V_per_m2": 2.54, "asymmetry": 0.29}, "C2": {"Vzz_1e21_V_per_m2": 2.58, "asymmetry": 0.24}, "C3": {"Vzz_1e21_V_per_m2": 2.54, "asymmetry": 0.13}, "C4": {"Vzz_1e21_V_per_m2": 2.72, "asymmetry": 0.35}, "C5": {"Vzz_1e21_V_per_m2": 2.84, "asymmetry": 0.3}, "C6": {"Vzz_1e21_V_per_m2": -0.37, "asymmetry": 0.26}, "C7": {"Vzz_1e21_V_per_m2": -0.54, "asymmetry": 0.97}, "C8": {"Vzz_1e21_V_per_m2": -0.62, "asymmetry": 0.7}, "H1": {"Vzz_1e21_V_per_m2": 2.71, "asymmetry": 0.01, "Vzz_axis": "towards a neighbouring C", "isotope": "2H", "quadrupole_coupling_size_MHz": 0.187, "highest_NQR_line_MHz": 0.141}, "H2": {"Vzz_1e21_V_per_m2": 2.87, "asymmetry": 0.07, "Vzz_axis": "towards a neighbouring C", "isotope": "2H", "quadrupole_coupling_size_MHz": 0.198, "highest_NQR_line_MHz": 0.152}, "H3": {"Vzz_1e21_V_per_m2": 2.86, "asymmetry": 0.07, "Vzz_axis": "towards a neighbouring C", "isotope": "2H", "quadrupole_coupling_size_MHz": 0.198, "highest_NQR_line_MHz": 0.152}, "H4": {"Vzz_1e21_V_per_m2": 2.72, "asymmetry": 0.03, "Vzz_axis": "towards a neighbouring C", "isotope": "2H", "quadrupole_coupling_size_MHz": 0.188, "highest_NQR_line_MHz": 0.143}, "H5": {"Vzz_1e21_V_per_m2": 2.74, "asymmetry": 0.03, "Vzz_axis": "towards a neighbouring C", "isotope": "2H", "quadrupole_coupling_size_MHz": 0.19, "highest_NQR_line_MHz": 0.144}, "H6": {"Vzz_1e21_V_per_m2": 2.67, "asymmetry": 0.01, "Vzz_axis": "towards a neighbouring C", "isotope": "2H", "quadrupole_coupling_size_MHz": 0.184, "highest_NQR_line_MHz": 0.139}, "H7": {"Vzz_1e21_V_per_m2": 2.65, "asymmetry": 0.01, "Vzz_axis": "towards a neighbouring C", "isotope": "2H", "quadrupole_coupling_size_MHz": 0.183, "highest_NQR_line_MHz": 0.138}, "H8": {"Vzz_1e21_V_per_m2": 2.78, "asymmetry": 0.01, "Vzz_axis": "towards a neighbouring C", "isotope": "2H", "quadrupole_coupling_size_MHz": 0.192, "highest_NQR_line_MHz": 0.144}}}, "structure": {"cell": {"a": 4.729, "b": 12.163, "c": 9.144, "beta": 94.18}, "sites": [["C", "4e", 0.0901, 0.2032, 0.4882], ["C", "4e", 0.0893, 0.6877, 0.8976], ["C", "4e", 0.0926, 0.0079, 0.4422], ["C", "4e", 0.1805, 0.5844, 0.8609], ["C", "4e", 0.1845, 0.1159, 0.4095], ["C", "4e", 0.3362, 0.0465, 0.1706], ["C", "4e", 0.3697, 0.5681, 0.7371], ["C", "4e", 0.3835, 0.1323, 0.2911], ["H", "4e", 0.1222, 0.0555, 0.1167], ["H", "4e", 0.1589, 0.2143, 0.9619], ["H", "4e", 0.1548, 0.7583, 0.8355], ["H", "4e", 0.325, 0.6321, 0.6545], ["H", "4e", 0.3603, 0.2155, 0.2473], ["H", "4e", 0.3976, 0.6251, 0.1611], ["H", "4e", 0.4084, 0.0792, 0.7212], ["H", "4e", 0.4868, 0.059, 0.087]], "relaxed_in": "r²SCAN+rVV10", "starting_structure": "a measured one from the Crystallography Open Database"}, "ground_state": {"method": "r²SCAN+rVV10", "program": "dft", "energy_above_hull_meV_per_atom": 90, "magnetic_order": "none"}, "notes_on_the_results": {"notes": ["Where the asymmetry is near 1, Vzz's sign and axis say little.", "The remaining notes are on the crystal's structure and ground state.", "Its volume ends 7% smaller than in the measured structure from which it began. The calculation leaves out thermal and zero-point expansion.", "Another structure of this formula, one from the Materials Project in space group P-3m1, whose strongest bonds, judged by their lengths, form layers, lies 50 meV per atom below the crystal."]}, "run_times": {"this_property": ["r²SCAN+rVV10 single point with electric field gradients (64 atoms, 72 k-points): 20 s on 16 vCPUs (Intel Xeon)."]}}